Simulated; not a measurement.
{"step": "MoH2(EtCp)2* → MoH(EtCp)2* + H*", "abbreviations": {"EtCp": "ethylcyclopentadienyl, C7H9"}, "face": "Mo(110)", "about": "Part of a network of reactions for the thermal atomic layer deposition of Mo on itself. The slab was cut from the crystal at rev-vdW-DF2's lattice (a = 3.149 Å), and is 6.7 Å thick, with its lowest 50% of atoms held. In rev-vdW-DF2's tests of this slab with Cl, CO and an adatom, a finer k-mesh than the energies' moved an energy of adsorption by up to 0.03 eV (1.5%), a wider cell (where the site was the same) by 0.02 eV (0.8%), and more held layers by 0.02 eV (0.9%), where the percentages are of those energies' mean size. ", "method": "Plane-wave PAW DFT in our DFT code. rev-vdW-DF2 made the structures and vibrations, from starts that learned potentials proposed, and r²SCAN+rVV10, optB88-vdW and RPBE are single points on those structures. optB88-vdW is close kin to rev-vdW-DF2, so their agreement shows little, and RPBE has no dispersion, so it binds large fragments too weakly. A star marks what is adsorbed. Each fragment is alone in its cell on a clean face, where a film that grows is crowded and rough. Energies are electronic, with no zero-point energy unless they say so. The slab is Mo100, with its lowest 50 atoms held, in a cell of 1.75 nm² by 25 Å, with a dipole correction. Its k-mesh is 2×2 shifted for structures and 3×3 for energies, which are extrapolated from a Gaussian smearing of 0.2 eV. Each energy had a search for lower electronic states. rev-vdW-DF2's also tested for a magnet, and the other methods have spin only where it found one. Wavenumbers are with the slab held still, so by the reduced mass the stretch of a bond to one of its atoms is too low, by up to about half where that atom is much the lighter. Reactants and products are each at their lowest found, and apart, from runs that aren't among those timed here. For a metal complex that any cycle doses, a whole silane, H2, O2, O3 and N2O, that is only among the forms in which it lands from the gas. Free molecules and solids were relaxed in rev-vdW-DF2 too, in cells and meshes of their own, and each method has one cutoff for them and the slab. Atoms count as bonded within 1.22 times the sum of their covalent radii plus 0.1 Å, and hollows of different stacking aren't told apart.", "search": "The learned potential PET-MAD began 18 scans and 40 guesses with the bonds half made, and refined the lowest, which it also tried at 24 other places. Another learned potential climbed from 32 copies of the lowest tops. DFT tried 3 of the lowest paths, and a lower one may exist. Moves between sites and conformers are taken to be faster than the step. One calculator jumped between all these structures, which is the likely cause of any warning on its trajectory's energy.", "known_errors": ["Against 15 barriers of small molecules on Ru, Rh, Ir and NiAl, derived from measurements (three are those of functionals that match molecular beams, one of them RPBE), the mean absolute error was 0.41 eV (46% of the mean size) in rev-vdW-DF2, 0.50 (55%) in r²SCAN+rVV10, 0.35 (39%) in optB88-vdW and 0.16 (18%) in RPBE. On average rev-vdW-DF2 put the 7 from the gas 0.56 eV (77%) too low, the 5 splittings on the surface 0.29 eV (31%) too low and the 3 recombinations 0.28 eV (22%) too high. In rev-vdW-DF2, 29 differences between them of over 0.2 eV (0.87 on average) were 58% off, and 86% had the right sign. So rev-vdW-DF2 missed our pass mark (0.2 eV and 25%, with differences under 50% off and 85% right in sign). RPBE met it. Trends between faces are barely tested. No measured case had a halogen, a precursor or a large ligand, or was on Mo or a silicide.", "In all 26 whole reactions that were checked against tabulated enthalpies (of metal halides, carbonyls and RuO₄), all four methods put the way from the gaseous precursor to the film too far uphill, by a mean 1.6 to 1.9 eV a molecule (47% to 57% of the mean size). Their spread doesn't show this error, and how it's shared among the steps is unknown.", "A random 162 steps were searched again on PET-MAD alone, about three times as hard and from another seed. In rev-vdW-DF2 its top was over 0.1 eV lower (about 14% of a typical barrier) in 24, and that much higher in 11. Only 10 of the lower ones were converged saddles that lead to the products, and those were at most 0.5 eV lower.", "As a test of the program alone, VASP made r²SCAN+rVV10 single points on the same structures for 1099 steps of smaller fragments without spin. Its barriers differed from our DFT code's by a mean 0.004 eV (0.6% of their mean size), and by at most 0.03."], "outcome": "The top is a saddle that was converged on DFT's forces, with a negative curvature along its mode. DFT relaxations from its two sides gave the structures before and after it. Those could stop at 0.05 eV/Å, so either may be a shelf and no true minimum.", "top_above_the_reactants_eV": {"rev-vdW-DF2": 0.16, "r²SCAN+rVV10": 0.18, "optB88-vdW": 0.16, "RPBE": 0.21, "range": "0.05 eV, 28% of their mean size (0.02 eV without RPBE)"}, "top_above_the_free_molecule_eV": {"rev-vdW-DF2": -4.62, "r²SCAN+rVV10": -5.05, "optB88-vdW": -4.43, "RPBE": -1.96, "range": "3.09 eV, 77% of their mean size (0.62 eV without RPBE)", "signs": "agree"}, "reaction_energy_eV": {"rev-vdW-DF2": -0.23, "r²SCAN+rVV10": -0.28, "optB88-vdW": -0.23, "RPBE": 0.01, "range": "0.29 eV, 155% of their mean size (0.05 eV without RPBE)", "signs": "too near zero to tell"}, "rates": {"about": "By transition-state theory, at kT/h over the highest in free energy of the top and the two sides, with no tunnelling, diffusion or count of equivalent paths. Where two fragments meet, a constant is per site, and is to be multiplied by both coverages. The adsorbate's atoms vibrate harmonically on a rigid slab, with imaginary modes and those under 50 cm⁻¹ raised to that, which understates the entropy of what is loosely bound.", "°C": [200, 300, 400], "forward": {"rev-vdW-DF2_zero_point_change_to_the_top_eV": -0.07, "rev-vdW-DF2_prefactor_over_the_top_at_300_°C_per_s": "1.1e+13", "log10_rate_constant_per_s": {"rev-vdW-DF2": [12.0, 12.3, 12.4], "r²SCAN+rVV10": [11.8, 12.1, 12.3], "optB88-vdW": [12.0, 12.2, 12.4], "RPBE": [11.4, 11.8, 12.0], "range": [0.6, 0.5, 0.4], "range_without_RPBE": [0.2, 0.2, 0.1]}}, "backward": {"rev-vdW-DF2_zero_point_change_to_the_top_eV": -0.02, "rev-vdW-DF2_prefactor_over_the_top_at_300_°C_per_s": "2.5e+13", "log10_rate_constant_per_s": {"rev-vdW-DF2": [9.4, 10.1, 10.7], "r²SCAN+rVV10": [8.6, 9.5, 10.1], "optB88-vdW": [9.4, 10.1, 10.7], "RPBE": [11.4, 11.8, 12.1], "range": [2.8, 2.3, 2.0], "range_without_RPBE": [0.8, 0.6, 0.6]}}, "from_the_gas": {"about": "Of an ideal gas that is trapped at every collision, and then either leaves or takes this step, on 15 sites a nm².", "collisions_per_site_and_s_at_10_Pa": [4800.0, 4400.0, 4000.0], "log10_chance_per_collision": {"rev-vdW-DF2": [0.0, 0.0, 0.0], "r²SCAN+rVV10": [0.0, 0.0, 0.0], "optB88-vdW": [0.0, 0.0, 0.0], "RPBE": [0.0, 0.0, 0.0], "range": [0.0, 0.0, 0.0], "range_without_RPBE": [0.0, 0.0, 0.0]}}}, "in_rev-vdW-DF2": {"apart": {"MoH2(EtCp)2*": "Mo to 4 Mo; C to 1 Mo (×3); C to 3 Mo; C to 2 Mo (×2); H to 1 Mo (×2)", "MoH(EtCp)2*": "Mo to 4 Mo; C to 1 Mo (×4); H to 1 Mo (×2); C to 2 Mo; C to 3 Mo", "H*": "H to 3 Mo"}, "along_the_path": {"before": {"eV_against_the_top_on_the_structures_mesh": -0.14, "parting_Mo1–H35_Å": 1.82, "bonded": "Mo to 4 Mo; C to 1 Mo (×3); C to 3 Mo; C to 2 Mo (×2); H to 1 Mo (×2)"}, "top": {"eV_against_the_top_on_the_structures_mesh": 0.0, "parting_Mo1–H35_Å": 2.29, "bonded": "Mo to 4 Mo; C to 1 Mo (×4); C to 3 Mo; C to 2 Mo; H to 1 Mo; H to 2 Mo"}, "after": {"eV_against_the_top_on_the_structures_mesh": -0.31, "parting_Mo1–H35_Å": 3.5, "bonded": "Mo to 4 Mo; C to 1 Mo (×4); C to 3 Mo; C to 2 Mo; H to 1 Mo (×2); H to 3 Mo"}}, "at_the_top": {"bonds_to_the_slab_Å": {"Mo1–Mo(s)": [2.63, 2.69, 2.82, 3.12], "C9–Mo(s)": [2.18], "C10–Mo(s)": [2.47, 2.55, 2.56], "C12–Mo(s)": [2.3, 2.42], "C14–Mo(s)": [2.19], "C16–Mo(s)": [2.4], "C28–Mo(s)": [2.61], "H34–Mo(s)": [1.92], "H35–Mo(s)": [1.83, 2.13]}, "own_bonds_Å": {"C2–C6": 1.54, "C6–C9": 1.51, "C9–C10": 1.48, "C10–C12": 1.52, "Mo1–C14": 2.41, "C12–C14": 1.5, "Mo1–H15": 2.08, "C9–C16": 1.45, "C14–C16": 1.49, "C18–C22": 1.53, "Mo1–C25": 2.35, "C22–C25": 1.5, "Mo1–C26": 2.34, "C25–C26": 1.43, "Mo1–C28": 2.31, "C26–C28": 1.44, "Mo1–C30": 2.32, "C28–C30": 1.43, "Mo1–C32": 2.32, "C25–C32": 1.44, "C30–C32": 1.42, "Mo1–H34": 1.84}, "bader_charge_e": -1.59, "bader_charges_e": {"Mo1": 0.8, "C2": 0.03, "C6": 0.06, "C9": -0.16, "C10": -0.34, "C12": -0.31, "C14": -0.32, "C16": -0.23, "C18": 0.03, "C22": 0.07, "C25": -0.12, "C26": -0.13, "C28": -0.23, "C30": -0.11, "C32": -0.15}, "work_function_eV": {"clean": 4.84, "with_it": 3.8}, "d_band_centre_of_the_bonded_atoms_when_clean_eV": -0.2, "largest_move_of_a_slab_atom_Å": 0.15, "wavenumbers_cm-1": "508i 43 50 54 61 79 87 103 107 120 138 163 191 207 220 228 233 253 291 319 322 346 356 360 419 424 451 501 560 574 579 608 611 646 696 736 761 767 778 778 795 803 815 844 850 869 873 909 920 939 941 969 990 1003 1021 1024 1026 1028 1047 1061 1087 1131 1137 1163 1178 1193 1197 1207 1243 1273 1284 1285 1305 1332 1334 1346 1353 1362 1373 1414 1425 1442 1443 1446 1451 1457 1529 2586 2689 2871 2911 2913 2927 2934 2935 2941 2987 2999 3003 3008 3009 3018 3114 3124 3141", "structure_Å": "Mo1 0.00 0.00 2.12; C2 5.42 -1.62 4.61; H3 4.66 -0.91 4.98; H4 5.03 -2.64 4.75; H5 6.32 -1.50 5.22; C6 5.73 -1.35 3.13; H7 6.51 -2.05 2.78; H8 6.14 -0.33 3.01; C9 4.51 -1.48 2.26; C10 3.88 -2.79 1.93; H11 4.34 -3.68 2.39; C12 2.37 -2.62 1.99; H13 1.77 -3.32 2.59; C14 2.12 -1.16 2.24; H15 1.51 -0.97 3.18; C16 3.45 -0.49 2.18; H17 3.60 0.50 2.62; C18 2.04 2.64 4.47; H19 2.94 2.80 5.08; H20 2.36 2.49 3.43; H21 1.45 3.57 4.50; C22 1.23 1.45 4.99; H23 1.88 0.56 5.05; H24 0.91 1.65 6.02; C25 0.01 1.13 4.18; C26 -0.64 1.97 3.22; H27 -0.30 2.95 2.90; C28 -1.81 1.30 2.73; H29 -2.65 1.79 2.17; C30 -1.92 0.05 3.43; H31 -2.71 -0.68 3.29; C32 -0.80 -0.06 4.30; H33 -0.59 -0.90 4.96; H34 -0.55 -1.73 1.85; H35 1.78 1.30 1.49; Mo(s) -1.21 -1.30 0.09; Mo(s) -2.01 1.30 0.13; Mo(s) 1.53 -1.31 0.14; Mo(s) 0.69 1.44 0.02; Mo(s) 4.40 -1.21 0.09; Mo(s) 2.51 -3.80 0.02; Mo(s) 5.22 -3.85 0.02; Mo(s) 3.36 1.30 0.07"}}, "notes": ["Whatever has over nine atoms other than H is in a wider cell than the rest. Each energy is taken against its own cell's clean slab."], "doubts": ["Some of these results are doubtful; see the notes after them."], "notes_on_the_results": {"doubts": ["MoH2(EtCp)2* has a ring that lies on the slab, and holds its Mo by only one carbon, so it's well on the way to splitting.", "MoH(EtCp)2* has a ring that lies on the slab, and holds its Mo by only one carbon, so it's well on the way to splitting.", "On PET-MAD the molecule broke as it landed in 36 of 112 tries, so it probably also has a faster way to split than this one."]}, "run_times": ["a search for a fragment's poses with the learned potential PET-MAD (135 atoms): 2,221 s on 16 vCPUs (Intel Xeon).", "a search for a step's saddles with the learned potential PET-MAD (135 atoms): 1,314 s on 16 vCPUs (Intel Xeon).", "rev-vdW-DF2 search for a saddle and its ends in our DFT code, with the learned potential PET-MAD choosing the steps, 2 runs (135 atoms): 1,366 to 1,610 s each on 16 vCPUs (AMD EPYC, Intel Xeon).", "rev-vdW-DF2 relaxation of a slab in our DFT code (100 atoms): 112 s on 16 vCPUs (AMD EPYC).", "rev-vdW-DF2 single point on a slab in our DFT code, with a search for lower electronic states, 2 runs (100 atoms): 64 to 610 s each on 16 vCPUs (AMD EPYC).", "r²SCAN+rVV10 single point on a slab in our DFT code, with a search for lower electronic states, 2 runs (100 to 135 atoms): 253 to 290 s each on 16 vCPUs (AMD EPYC).", "optB88-vdW single point on a slab in our DFT code, with a search for lower electronic states, 2 runs (100 to 135 atoms): 78 to 152 s each on 16 vCPUs (AMD EPYC).", "RPBE single point on a slab in our DFT code, with a search for lower electronic states, 2 runs (100 to 135 atoms): 63 to 135 s each on 16 vCPUs (AMD EPYC).", "searches for saddles and their ends with a learned potential, and not DFT (135 atoms): 21 s on one shared H100.", "a run of our DFT code that needed more memory (135 atoms): 1,189 s on 16 vCPUs (Intel Xeon).", "rev-vdW-DF2 single point on a slab in our DFT code, with a search for lower electronic states (135 atoms): 883 s on 32 vCPUs (Intel Xeon).", "rev-vdW-DF2 force constants of an adsorbate by finite differences in our DFT code, 6 runs (135 atoms): 1,243 to 2,826 s each on 16 vCPUs (AMD EPYC, Intel Xeon)."]}